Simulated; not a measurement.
{"formula": "Bi2AlS4Br", "space_group": "C2/m", "property": "spin–orbit splittings at the band edges", "method": {"name": "r²SCAN with spin–orbit coupling", "program": "dft", "known_error": "In our tests on 11 semiconductors with no atom heavier than tellurium, r²SCAN's split-off energies were typically 5% under the measured ones (in Carrier and Wei, arXiv:cond-mat/0403409), while its gaps are usually too narrow, and its spin splittings have had only one test against measurement (Sakano et al., arXiv:1205.3005)."}, "notes": ["The bands, and so the gap, were made self-consistent with spin–orbit coupling, with no atom moved.", "The crystal has an inversion, which with time reversal keeps every level twofold, so no band's spins are split.", "Coordinates of k are in the reciprocal axes of the conventional cell.", "The remaining notes are on the crystal's structure and ground state.", "Without spin–orbit coupling, the gap in r²SCAN+rVV10 of a compound of Pb, Bi or Po can be far wider than the real one, as it is in PbTe and Bi₂Te₃.", "With spin–orbit coupling a gap in r²SCAN+rVV10 is usually too narrow, so it needn't be nearer the real one than the gap without."], "structure": {"cell": {"a": 12.077, "b": 3.778, "c": 9.362, "beta": 117.27}, "sites": [["Bi", "4i", 0.2063, 0, 0.7574], ["Al", "2a", 0, 0, 0], ["S", "4i", 0.1529, 0, 0.2757], ["S", "4i", 0.3903, 0, 0.057], ["Br", "2d", 0, 0.5, 0.5]], "relaxed_in": "r²SCAN+rVV10", "starting_structure": "a calculated one, made by putting other elements into a structure from the Materials Project or the Crystallography Open Database and relaxing it with the learned potential PET-OMat"}, "values": {"r²SCAN_gap_without_the_coupling_eV": 2.18, "r²SCAN_gap_with_the_coupling_eV": 1.68, "valence_top_at": "near k = (0.4, 0, −0.4)", "conduction_bottom_at": "zone-boundary point k = (1, 0, 0)", "valence_spin_splitting_meV": 0, "valence_spin_splitting_coefficient_α_eV_Å": 0, "conduction_spin_splitting_meV": 0, "conduction_spin_splitting_coefficient_α_eV_Å": 0}, "ground_state": {"method": "r²SCAN+rVV10", "program": "dft", "energy_above_hull_meV_per_atom": 17, "magnetic_order": "none"}, "notes_on_the_results": {"notes": ["Without the coupling, neither edge is a threefold level that lies clear of the other bands, so no split-off energy is given."]}, "run_times": {"this_property": ["r²SCAN single point, 2 runs (8 atoms): 5 s (54 k-points) and 12 s (216 k-points) on 4 vCPUs (Intel Xeon).", "r²SCAN single point with band energies, 3 runs (8 atoms, 54 k-points): from 18 s (bands at 52 k-points) to 21 s (bands at 106 k-points) on 4 vCPUs (Intel Xeon), summing to 57 s.", "r²SCAN+SOC single point with band energies (8 atoms, 54 k-points, with a search for the band edges over many further k-points): 16 s on 16 vCPUs (Intel Xeon).", "Together these used 9.2 vCPU-minutes."]}}